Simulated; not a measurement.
{"material": "amorphous Ta₈₆Hf₁₄ oxide", "family": "optical oxide films and glasses", "design": {"base": "Ta", "second": "Hf", "second_percent": 14, "third": null, "third_percent": 0, "fourth": null, "fourth_percent": 0}, "nominal_atomic_percent": {"Hf": 4.08, "O": 70.85, "Ta": 25.07}, "method": "One cell of this glass, which learned potentials quenched from the melt and DFT then relaxed. One cell's values scatter about the glass's. Springs kept the hot anions from pairing. So fast a quench leaves more disorder than a real glass has, and the composition may really crystallise or unmix. VASP then calculated the cells in r²SCAN+rVV10 at one k-point, without spin. A cell counts as relaxed if no force is over 0.15 eV/Å. A learned potential proposes how the ions follow a strain or a field, and directions in which it slides are pinned. That can leave one cell's modulus a fifth too high. The moduli are Voigt's averages, an upper bound. Neighbours are counted within 1.32 times the cation's usual distance to its three nearest anions, and their means are over the cations. The mean bond length averages each kind of bond's median. The formation energy is from the elements' crystals and molecules, whose runs had their own cutoff and k-meshes, with no correction. The electrons' responses are plain r²SCAN's. The spectrum is of independent electrons on a finer mesh, with the empty bands raised by HSE06's shift. Tauc's line is fitted where α is 30,000 to 200,000 per cm, and no gap is given where it ends well below the cells' lowest transitions. The index is at 633 nm, from ε∞ in a finite field, with that spectrum's dispersion.", "check_against_measurements": {"summary": "Against measurements on dense films and bulk glasses of oxides and oxynitrides, this method's mean error, and its root-mean-square error in a change, were: density 1% low and 5% (45 cases); Young's modulus 18% low and 21% (29 cases); index 1% high and 3% (34 cases); dielectric constant κ 3% low and 37% (76 cases); Tauc gap 13% low and 23% (31 cases, and 1 with no value). Over amorphous materials of all sorts, they were 1% high and 2% for 50 bond lengths, and 1% high and 13% for 53 coordination numbers. No formation energy or thermal conductivity was compared.", "properties": {"density": {"bar": "met", "least_change_taken_as_resolved": "12%"}, "Young's modulus": {"bar": "missed, with an error in a change of 21% (23% among films), against a bar of 11% and 64% for predicting no change", "least_change_taken_as_resolved": "26%"}, "refractive index": {"bar": "missed, with an error in a change of 4.1% among films, against a bar of 3.5% and 19% for predicting no change", "least_change_taken_as_resolved": "7%"}, "dielectric constant κ": {"bar": "missed, with an error in a change of 37% (45% among films), against a bar of 15% and 90% for predicting no change", "least_change_taken_as_resolved": "57%"}, "Tauc gap": {"bar": "missed, with an error in a change of 23%, against a bar of 9% and 39% for predicting no change", "least_change_taken_as_resolved": "26%"}, "mean bond length": {"bar": "missed, with an error in a change of 2.7% among films, against a bar of 2% and 22% for predicting no change", "least_change_taken_as_resolved": "4%"}, "mean coordination number": {"bar": "missed, with an error in a change of 13% (15% among films), against a bar of 10% and 69% for predicting no change", "least_change_taken_as_resolved": "17%"}}}, "atoms_in_the_cell": {"Hf": 4, "O": 68, "Ta": 24}, "density_g_per_cm3": 7.724, "youngs_modulus_gpa": 106.16, "mean_coordination": 5.714, "mean_bond_length_angstrom": 1.98, "formation_energy_ev_per_atom": -3.116, "bulk_modulus_gpa": 89.765, "shear_modulus_gpa": 40.74, "failures": [], "structure_from_the_learned_potential": {"cubic_cell_side_angstrom": 11.004, "positions_angstrom": {"Hf": [[4.786, 8.498, 5.77], [10.848, 0.337, 3.297], [2.075, 9.202, 10.14], [9.442, 1.901, 5.944]], "O": [[4.556, 7.604, 4.057], [4.975, 7.297, 1.503], [8.587, 9.073, 7.316], [9.102, 7.797, 4.484], [7.391, 4.776, 7.983], [2.822, 8.821, 0.84], [0.714, 7.898, 9.067], [0.266, 9.104, 0.304], [2.564, 6.302, 1.892], [2.772, 1.118, 7.158], [3.383, 9.945, 5.325], [4.517, 1.65, 5.049], [1.889, 1.084, 3.855], [0.428, 4.669, 5.319], [3.725, 10.277, 9.417], [6.012, 2.993, 6.583], [0.017, 6.245, 3.116], [9.483, 10.584, 1.791], [10.457, 2.174, 4.066], [7.745, 2.521, 4.759], [9.267, 4.07, 9.899], [0.708, 0.705, 1.456], [7.869, 0.647, 6.609], [0.49, 1.838, 6.233], [1.221, 10.015, 7.171], [6.365, 8.019, 10.493], [6.702, 3.251, 10.783], [4.13, 1.632, 2.274], [0.964, 10.983, 9.704], [7.415, 1.391, 1.496], [0.187, 5.496, 7.931], [1.405, 2.444, 8.972], [6.181, 0.395, 3.846], [6.037, 3.526, 2.474], [5.298, 0.78, 7.173], [6.319, 6.923, 6.232], [8.91, 0.194, 4.125], [9.153, 6.749, 9.19], [9.042, 4.907, 4.292], [9.339, 9.722, 9.845], [5.366, 6.165, 8.466], [4.117, 2.399, 8.85], [3.132, 7.637, 9.308], [1.321, 4.09, 0.224], [6.358, 4.863, 4.879], [4.191, 4.494, 7.026], [3.927, 9.932, 2.784], [8.721, 3.786, 1.836], [5.397, 8.896, 7.776], [8.68, 7.703, 0.779], [6.651, 9.222, 5.317], [9.435, 1.375, 10.642], [2.714, 3.23, 5.566], [9.434, 3.49, 7.03], [2.003, 8.176, 3.793], [0.581, 7.333, 6.119], [9.967, 0.748, 7.844], [2.497, 5.211, 8.867], [0.326, 9.99, 4.634], [7.224, 6.145, 2.452], [6.937, 9.321, 2.194], [2.953, 7.639, 6.664], [1.393, 3.856, 2.895], [3.942, 3.584, 0.2], [0.022, 6.333, 0.367], [9.006, 6.321, 6.528], [6.888, 0.077, 9.124], [5.194, 1.013, 10.912]], "Ta": [[2.495, 3.651, 9.872], [1.149, 3.102, 4.602], [10.283, 6.18, 4.872], [6.8, 7.669, 1.355], [1.037, 5.377, 1.731], [8.467, 2.967, 0.209], [10.619, 10.972, 0.171], [3.46, 8.024, 2.507], [7.413, 4.507, 3.375], [10.034, 7.678, 10.535], [4.038, 2.562, 6.801], [5.263, 2.572, 1.013], [7.697, 0.003, 2.682], [1.638, 6.718, 7.923], [1.625, 8.941, 5.505], [4.979, 0.587, 9.09], [6.467, 1.359, 5.529], [3.673, 0.515, 3.687], [7.93, 7.977, 5.918], [1.067, 0.805, 7.796], [5.986, 5.043, 6.806], [8.536, 10.602, 8.381], [9.306, 5.022, 8.182], [5.039, 7.772, 9.157]]}}, "structure_relaxed_by_dft": {"cubic_cell_side_angstrom": 10.972, "positions_angstrom": {"Hf": [[4.8, 8.481, 5.733], [10.816, 0.344, 3.284], [2.041, 9.158, 10.09], [9.421, 1.871, 5.917]], "O": [[4.588, 7.58, 4.016], [4.952, 7.231, 1.433], [8.573, 9.073, 7.302], [9.109, 7.793, 4.469], [7.361, 4.76, 7.992], [2.809, 8.757, 0.811], [0.667, 7.877, 9.016], [0.264, 9.082, 0.317], [2.569, 6.257, 1.868], [2.805, 1.067, 7.184], [3.383, 9.937, 5.294], [4.495, 1.662, 5.05], [1.884, 1.084, 3.835], [0.457, 4.658, 5.303], [3.759, 10.153, 9.427], [5.991, 3.02, 6.559], [0.035, 6.218, 3.106], [9.438, 10.553, 1.793], [10.421, 2.187, 4.042], [7.712, 2.533, 4.708], [9.26, 4.028, 9.857], [0.68, 0.758, 1.438], [7.83, 0.664, 6.621], [0.505, 1.791, 6.186], [1.235, 9.953, 7.156], [6.367, 8.087, 10.468], [6.675, 3.251, 10.735], [4.111, 1.64, 2.275], [0.963, 10.95, 9.674], [7.366, 1.375, 1.496], [0.185, 5.478, 7.909], [1.388, 2.431, 8.919], [6.12, 0.396, 3.839], [6.009, 3.519, 2.482], [5.295, 0.812, 7.169], [6.294, 6.939, 6.228], [8.88, 0.21, 4.142], [9.098, 6.715, 9.156], [9.039, 4.884, 4.286], [9.317, 9.66, 9.817], [5.364, 6.222, 8.471], [4.095, 2.396, 8.856], [3.081, 7.607, 9.23], [1.271, 4.03, 0.224], [6.363, 4.886, 4.896], [4.165, 4.513, 7.046], [3.907, 9.892, 2.741], [8.712, 3.76, 1.823], [5.402, 8.909, 7.744], [8.647, 7.656, 0.781], [6.657, 9.228, 5.289], [9.34, 1.312, 10.543], [2.696, 3.198, 5.597], [9.401, 3.476, 6.977], [2.015, 8.125, 3.773], [0.592, 7.311, 6.106], [9.951, 0.745, 7.804], [2.477, 5.197, 8.874], [0.335, 9.956, 4.605], [7.203, 6.112, 2.467], [6.903, 9.274, 2.233], [2.975, 7.615, 6.607], [1.43, 3.845, 2.886], [3.921, 3.611, 0.221], [0.044, 6.336, 0.34], [8.975, 6.303, 6.506], [6.858, 0.092, 9.128], [5.144, 1.007, 10.892]], "Ta": [[2.475, 3.628, 9.852], [1.16, 3.081, 4.575], [10.274, 6.161, 4.865], [6.783, 7.634, 1.357], [1.025, 5.351, 1.707], [8.436, 2.94, 0.2], [10.57, 10.932, 0.171], [3.465, 7.97, 2.475], [7.4, 4.472, 3.399], [9.988, 7.668, 10.482], [4.029, 2.568, 6.817], [5.239, 2.582, 1.019], [7.66, 10.962, 2.692], [1.648, 6.705, 7.894], [1.639, 8.911, 5.48], [4.956, 0.565, 9.08], [6.439, 1.378, 5.516], [3.678, 0.497, 3.679], [7.931, 7.97, 5.9], [1.075, 0.793, 7.769], [5.961, 5.071, 6.823], [8.509, 10.598, 8.372], [9.286, 4.997, 8.155], [5.008, 7.835, 9.162]]}}, "run_times": ["melt and quench on the learned potential PET-MAD-S 1.6 (with VASP's single points, to correct its pressure), 5 runs (96 to 103 atoms): 7,028 to 13,793 s each on 4 vCPUs (AMD EPYC).", "r²SCAN+rVV10 relaxation in VASP, 6 runs (96 to 103 atoms): 647 to 2,172 s each on 16 vCPUs (AMD EPYC, Intel Xeon).", "r²SCAN response to a field in VASP, 4 runs (96 to 103 atoms): 2,270 to 3,712 s each on 16 vCPUs (AMD EPYC).", "r²SCAN+rVV10 force constants in VASP, 4 runs (96 to 103 atoms): 727 to 1,064 s each on 16 vCPUs (AMD EPYC, Intel Xeon).", "r²SCAN+rVV10 elastic constants in VASP, 6 runs (96 to 103 atoms): 820 to 3,061 s each on 16 vCPUs (AMD EPYC, Intel Xeon).", "HSE06 levels in VASP, 4 runs (96 to 103 atoms): 283 to 491 s each on 16 vCPUs (AMD EPYC, Intel Xeon).", "r²SCAN optical spectrum in VASP, 4 runs (96 to 103 atoms): 450 to 1,815 s each on 16 vCPUs (AMD EPYC).", "r²SCAN response to a field in VASP (again, by damped steps, as the Born charges had missed their sum rule) (96 atoms): 4,203 s on 16 vCPUs (AMD EPYC).", "melt and quench on the learned potential PET-MAD-S 1.6 (96 atoms): 4,670 s on 4 vCPUs (Intel Xeon)."]}